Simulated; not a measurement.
{"formula": "SrCoIn4", "space_group": "Pmma", "property": "Bader charges", "method": {"name": "r²SCAN, with Bader's analysis of the density", "program": "our DFT code", "known_error": "In our tests on over 100 crystals, our DFT code's and VASP's mean charges of an element differed by 0.01 e in the median, and by about 0.3 e at most, in perchlorates, where our DFT code's match a calculation with all the electrons."}, "notes": ["Sites are numbered by element in the order of the structure's list, and are given only where an element's atoms differ by 0.05 e or more.", "A Bader charge is not an oxidation state: in a salt it's usually smaller, and in an alloy it also counts how the atoms share the space.", "Our own script averages the atoms' charges, and gives any maximum of the density on a bond between two like atoms of a non-metal or metalloid to those atoms.", "Electrons between the atoms, as in an electride, count as an atom's unless the density has a maximum there.", "The remaining notes are on the crystal's structure and ground state.", "r²SCAN puts the magnetic metals Cr, Fe and Co too low in energy beside many of their compounds, so one that has been made can seem unstable, most of all where that element is among its competing phases."], "caution": "The crystal's structure or ground state is in some doubt; see the notes after the results.", "structure": {"cell": {"a": 8.551, "b": 4.303, "c": 7.665}, "sites": [["Sr", "2e", 0.25, 0, 0.3968], ["Co", "2e", 0.25, 0, 0.8212], ["In", "2a", 0, 0, 0], ["In", "2f", 0.25, 0.5, 0.0573], ["In", "4j", 0.0709, 0.5, 0.6971]], "relaxed_in": "r²SCAN", "starting_structure": "a calculated one from the Open Quantum Materials Database"}, "values": {"mean_charges_e": {"Sr": 1.33, "Co": -0.55, "In": -0.2}, "charges_of_unlike_sites_e": {"In1": 0.03, "In2": -0.21, "In3": -0.3}, "mean_basin_volumes_Å3": {"Sr": 20.3, "Co": 16.9, "In": 26.0}}, "ground_state": {"method": "r²SCAN", "program": "our DFT code", "energy_above_hull_meV_per_atom": 81, "magnetic_order": "antiferromagnetic"}, "notes_on_the_results": {"notes": ["The remaining notes are on the crystal's structure and ground state.", "Learned potentials relaxed some other structures of this formula and put them higher, and DFT didn't calculate them, so one may still be lower.", "Only some starts reach its moments, and DFT often gives such a metal moments that the real one lacks, so this one's may not be real."]}, "run_times": {"this_property": ["Our DFT code, r²SCAN single point with Bader charges (24 atoms, 160 k-points, spin-polarised): 1.9 min on 16 vCPUs (AMD EPYC)."]}}